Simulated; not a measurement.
{"formula": "Tb2Co3Ga9", "space_group": "Cmcm", "property": "relaxed structure and formation energy", "method": {"name": "r²SCAN", "program": "our DFT code", "known_error": "On compounds of trivalent lanthanides with 4f in the core in our tests, it missed measured volumes by 1.5% and five formation enthalpies by 0.1 eV per atom on average. Its competing phases and elements may have used any of our builds. Put on one zero, their energies agreed within 0.13 meV per atom in nine of ten, but about one magnetic run in fifty ended in another state."}, "notes": ["A learned potential took the relaxation's first steps, and DFT finished it. No distortion of lower symmetry was looked for, except any that an order of spins or orbitals brings, so the crystal may be unstable against one.", "The hull is built from a list of measured and predicted phases of these elements, in the same method. Most of those were relaxed by a learned potential and then loosely by DFT, which in a few left the potential's cell as it was.", "The states at the Fermi level are averaged over about 0.1 eV.", "A label such as Co1 counts that element's sites, in the structure's order.", "The formation energy is relative to hcp Tb (taken without spin, though weak 5d moments would lower that metal by about 20 meV per atom in r²SCAN with 4f frozen), ferromagnetic fcc Co (lower in r²SCAN than its usual form) and α-Ga.", "Our list of phases has no other structure of this formula, so none was compared.", "Tb is calculated as trivalent, with its 4f electrons held in the core, so their moment and levels are left out. Its PAW file is pslibrary's, regenerated with an added f projector that was set by agreement with VASP.", "Holding 4f in the core leaves false steps in formation energy from one lanthanide to the next. The energy above the hull mostly cancels these steps. r²SCAN puts the magnetic metals Cr, Fe and Co too low in energy beside many of their compounds, so one that has been made can seem unstable, most of all where that element is among its competing phases. In our tests, the formation energies of CoSb, Co₂P, Zr₂Co, HfCo₂, FeGe, FeSi and Cr₃Si lay about 0.1 to 0.2 eV per atom above measured ones, but those of Pt's alloys with Cr or Fe (CrPt₃, FePt, FePt₃ and Fe₃Pt) lay about as far below. A frozen 4f shell overstates the lanthanides' contraction."], "structure": {"cell": {"a": 12.602, "b": 7.303, "c": 9.378}, "sites": [["Tb", "8g", 0.1648, 0.1674, 0.25], ["Co", "4a", 0, 0, 0], ["Co", "8e", 0.3291, 0, 0], ["Ga", "4c", 0, 0.877, 0.25], ["Ga", "8f", 0, 0.3355, 0.0581], ["Ga", "8g", 0.106, 0.5587, 0.25], ["Ga", "16h", 0.166, 0.1679, 0.5699]], "relaxed_in": "r²SCAN", "before_relaxation": {"source": "a calculated one from the Materials Project", "space_group": "Cmcm", "cell": {"a": 12.76, "b": 7.381, "c": 9.418}, "sites": [["Tb", "8g", 0.164, 0.1672, 0.25], ["Co", "4a", 0, 0, 0], ["Co", "8e", 0.3282, 0, 0], ["Ga", "4c", 0, 0.8783, 0.25], ["Ga", "8f", 0, 0.3355, 0.0578], ["Ga", "8g", 0.1071, 0.5577, 0.25], ["Ga", "16h", 0.1669, 0.167, 0.5727]]}}, "values": {"formation_energy_eV_per_atom": -0.466, "energy_above_hull_meV_per_atom": 0, "band_gap_eV": 0.0, "states_at_fermi_level_per_eV_per_atom": 0.36, "unenhanced_sommerfeld_coefficient_mJ_per_K2_per_mol_of_atoms": 0.85, "density_g_per_cm3": 8.64, "volume_Å3_per_atom": 15.41, "magnetic_order_without_4f_moments": "none", "dimensions_of_bonding": 3, "is_polar": false, "nearest_neighbours_Å": {"Co–Ga": 2.48, "Tb–Ga": 2.95}, "neighbours": {"Tb": "11 Ga at 2.95 to 3.01 Å", "Co1 and Co2": "8 Ga at 2.48 to 2.53 Å", "Ga1 and Ga3": "2 Co at 2.51 to 2.52 Å, 6 Ga at 2.67 to 2.77 Å and 2 Tb at 2.95 to 3.00 Å", "Ga2": "3 Co (1 at 2.51 and 2 at 2.53 Å), 5 Ga (1 at 2.64, 2 at 2.70 and 2 at 2.77 Å) and 2 Tb at 3.01 Å", "Ga4": "3 Co (1 at 2.48 and 2 at 2.51 Å), 5 Ga at 2.70 to 2.78 Å and 3 Tb (2 at 2.97 and 1 at 3.00 Å)"}, "shortest_distances_of_other_pairs_Å": {"Tb–Co": 3.36}, "lowest_mixture_of_other_formulas": [{"formula": "Tb4Co3Ga16", "space_group": "P4/mmm", "share_of_atoms": 0.657, "formation_energy_eV_per_atom": -0.528, "structure_is_from": "the Materials Project"}, {"formula": "CoGa", "space_group": "Pm-3m", "share_of_atoms": 0.257, "formation_energy_eV_per_atom": -0.189, "structure_is_from": "the Materials Project"}, {"formula": "TbGa2", "space_group": "P6/mmm", "share_of_atoms": 0.086, "formation_energy_eV_per_atom": -0.785, "structure_is_from": "the Materials Project"}], "energy_above_that_mixture_meV_per_atom": -4}, "notes_on_the_results": {"notes": ["The relaxed crystal is itself among the listed phases, one from the Materials Project, and the Materials Project or the COD lists a sample in its space group.", "No lower state came from starting with parallel or opposed spins."]}, "run_times": {"relaxation_and_ground_state": ["The learned potential PET-OMat, first guess at the structure, which DFT may not use (28 atoms): 9 s on 4 vCPUs (AMD EPYC).", "Our DFT code, r²SCAN single point (28 atoms, 24 k-points, spin-polarised): 42 s on 4 vCPUs (AMD EPYC).", "Our DFT code, r²SCAN single point, 10 runs: from 13 s (28 atoms, 96 k-points, light settings) to 55 s (56 atoms, 48 k-points, spin-polarised, light settings) on 16 vCPUs, summing to 5.0 min.", "Our DFT code, r²SCAN relaxation (28 atoms, 96 k-points, 6 steps): 36 s on 16 vCPUs (Intel Xeon).", "Our DFT code, r²SCAN single point with band energies (28 atoms, 128 k-points, bands at 106 k-points): 47 s on 16 vCPUs (AMD EPYC).", "Together these used 1.8 vCPU-hours."]}}